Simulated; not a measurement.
{"formula": "Rb2SrCdBi2", "space_group": "Pmc2_1", "property": "electric field gradients and quadrupole couplings", "method": {"name": "r²SCAN+rVV10", "program": "dft", "known_error": "In our tests on 74 crystals, 83 quadrupole couplings of various elements lay typically 10% from the measured ones, and within 25% four times in five, though small ones can be far off."}, "notes": ["The gradients are for atoms at rest. Vzz is the tensor's principal value of largest size. A coupling is the size of eQVzz/h, for the isotope's tabulated quadrupole moment Q (Stone, IAEA, INDC(NDS)-0833, 2021, and for Bi arXiv:2503.19488). A site's number counts its element's sites in the structure's order. The gradients are calculated with harder PAW data than usual, which can change the gradients at elements other than Bi by about a tenth.", "Spin–orbit coupling is left out, which can move the gradients at and beside Bi. In our tests it moved some heavy elements' by next to nothing, and Bi's in Bi₂Se₃ by over half.", "The remaining notes are on the crystal's structure and ground state.", "Without spin–orbit coupling, the gap in r²SCAN+rVV10 of a compound of Pb, Bi or Po can be far wider than the real one, as it is in PbTe and Bi₂Te₃.", "With spin–orbit coupling a gap in r²SCAN+rVV10 is usually too narrow, so it needn't be nearer the real one than the gap without."], "caution": "Some of these results are doubtful; see the notes after them.", "structure": {"cell": {"a": 5.108, "b": 10.323, "c": 8.351}, "sites": [["Rb", "2a", 0, 0.1609, 0], ["Rb", "2b", 0.5, 0.0746, 0.3082], ["Sr", "2a", 0, 0.4609, 0.3355], ["Cd", "2b", 0.5, 0.3288, 0.6822], ["Bi", "2a", 0, 0.1947, 0.5795], ["Bi", "2b", 0.5, 0.3934, 0.0521]], "relaxed_in": "r²SCAN+rVV10", "starting_structure": "a calculated one, made by putting other elements into a structure from the Materials Project or the Crystallography Open Database and relaxing it with the learned potential PET-OMat"}, "values": {"sites": {"Rb1": {"Vzz_1e21_V_per_m2": -3.85, "asymmetry": 0.92, "isotope": "87Rb", "quadrupole_coupling_size_MHz": 12.4, "highest_NQR_line_MHz": 7.04}, "Rb2": {"Vzz_1e21_V_per_m2": 4.73, "asymmetry": 0.54, "isotope": "87Rb", "quadrupole_coupling_size_MHz": 15.3, "highest_NQR_line_MHz": 7.99}, "Sr": {"Vzz_1e21_V_per_m2": 1.8, "asymmetry": 0.18, "isotope": "87Sr", "quadrupole_coupling_size_MHz": 13.3, "highest_NQR_line_MHz": 2.21}, "Cd": {"Vzz_1e21_V_per_m2": -3.7, "asymmetry": 0.96}, "Bi1": {"Vzz_1e21_V_per_m2": -43.7, "asymmetry": 0.77, "Vzz_axis": "at 88° to its shortest bond (to Cd)", "isotope": "209Bi", "quadrupole_coupling_size_MHz": 446, "highest_NQR_line_MHz": 70.6}, "Bi2": {"Vzz_1e21_V_per_m2": 44.7, "asymmetry": 0.93, "Vzz_axis": "at 32° to its shortest bond (to Cd)", "isotope": "209Bi", "quadrupole_coupling_size_MHz": 456, "highest_NQR_line_MHz": 70.4}}}, "ground_state": {"method": "r²SCAN+rVV10", "program": "dft", "energy_above_hull_meV_per_atom": 0, "magnetic_order": "none"}, "notes_on_the_results": {"notes": ["By Löwdin's projections, Bi1's p orbital along the axis of Vzz holds 1.61 electrons, and the two across it 1.45 each on average; Bi2's p orbital along the axis of Vzz holds 1.36 electrons, and the two across it 1.48 each on average. These counts move charge from anions to cations, so they compare only between sites with like neighbours, and to about 0.03 electron. In our tests an imbalance of under 0.2 electron followed the gradient poorly.", "Where the asymmetry is near 1, Vzz's sign and axis say little."]}, "run_times": {"this_property": ["r²SCAN+rVV10 single point with electric field gradients (12 atoms, 96 k-points, 800 eV cutoff): 3.3 min on 4 vCPUs (Intel Xeon).", "r²SCAN+rVV10 single point (12 atoms, 96 k-points): 85 s on 4 vCPUs (Intel Xeon).", "Together these used 19 vCPU-minutes."]}}